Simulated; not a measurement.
{"formula": "CuNiSbS3", "space_group": "P2_12_12_1", "property": "point defect", "of": {"defect": "Ni vacancy"}, "method": {"name": "HSE06 supercell at one k-point, with the atoms held where r²SCAN left them after a search in PBEsol, and corrected for its size", "program": "VASP 6.6.1, with our DFT code for the band gap and the permittivities, and pydefect 0.10.1 for the correction", "known_error": "This sort of defect wasn't checked systematically, but donors' levels deeper than 0.1 eV were 0.3 eV from measured ones on average, and anion vacancies' 0.5 eV."}, "notes": ["Charges from +2 to −2 were calculated, in a supercell of 96 atoms whose images lie 12.3 Å apart. There, at one mean-value k-point, away from Γ, VASP relaxed 28 defect structures with PBEsol, and then, with r²SCAN, the best at each charge that the defect held. A relaxation stops, often at its first step in the second functional, once it is predicted to gain under 4 meV more in the first or 8 meV in the second, and that gain is counted. One that runs out of steps may have up to 50 meV left. The size correction (after Kumagai and Oba) uses a static permittivity of 22 to 29 by axis, from our DFT code's perturbation theory with r²SCAN. That functional gives this crystal a direct gap of only 0.50 eV, so the permittivity is a rough one, from a coarse k-mesh that avoids the points of high symmetry.", "The remaining notes are on the crystal's structure and ground state.", "r²SCAN puts Cu's and Ag's filled d levels too high, so such a compound's gap is typically 0.6 to 1.1 eV too narrow, and can close."], "caution": "Some of these results are doubtful; see the notes after them.", "values": {"host_band_gap_eV": 1.42, "stable_charges": null, "transition_levels": [{"charges": "0/-1", "above_valence_band_eV": null, "below_conduction_band_eV": null}, {"charges": "-1/-2", "above_valence_band_eV": 0.57, "below_conduction_band_eV": 0.86}]}, "structure": {"cell": {"a": 4.907, "b": 7.44, "c": 12.326}, "sites": [["Cu", "4a", 0.0201, 0.1209, 0.4366], ["Ni", "4a", 0.0081, 0.6291, 0.7488], ["Sb", "4a", 0.0458, 0.1275, 0.1331], ["S", "4a", 0.2146, 0.1253, 0.9094], ["S", "4a", 0.223, 0.6296, 0.9075], ["S", "4a", 0.2191, 0.3768, 0.7045]], "relaxed_in": "r²SCAN", "starting_structure": "a calculated one from the Materials Project"}, "ground_state": {"method": "r²SCAN", "program": "our DFT code", "energy_above_hull_meV_per_atom": 0, "magnetic_order": "none"}, "notes_on_the_results": {"notes": ["VASP then ran HSE06 on four of the defect's structures and on the perfect cell, with the atoms held. Those are the states that were stable in r²SCAN or might become so, and the hybrid hasn't tested any other charge. The valence-band top is the perfect cell's highest level, moved by r²SCAN's step from its k-point to the true top, and the gap of 1.4 eV is HSE06's by our DFT code. These values leave out spin–orbit coupling, which narrows the ground state's gap by 0.02 eV.", "The study in r²SCAN has these doubts. At a charge of 0 the search missed a lower structure, that of the next charge, so its energy and levels aren't settled. That charge may be the lowest in mid-gap, so the energy there isn't settled. With the Fermi level at the valence-band top, Cu on Ni's site and a distant vacancy of Cu together cost 0.7 eV less, so there this vacancy may turn into such a pair. The hybrid ran only on its structures, so a level beside a charge of 0 isn't settled here either.", "A carrier is widely spread in the hybrid. In so small a cell its exchange with itself and the size correction then make its level too deep, so that isn't settled.", "A charge of +2 isn't counted, since its last carriers are probably the band's own, which only so small a cell holds near the defect.", "As the Fermi level rises through the gap, the defect's charge seems to go from +2 to 0, then −1, then −2. (+2/0) isn't settled, and came out 0.01 eV above the valence-band top and 1.41 eV below the conduction-band bottom. It takes more than one electron at once, and there the charge +1 lies at most 0.01 eV higher (which is what a free hole adds to the charge of 0), so the size of any negative U isn't known. (0/−1) isn't settled, and came out 0.14 eV above the valence-band top and 1.29 eV below the conduction-band bottom. (−1/−2) lies 0.57 eV above the valence-band top and 0.86 eV below the conduction-band bottom.", "Counting from the valence-band top, the study from r²SCAN's energies, in the same gap, has (0/−2) at 0.47 eV. Not all of that study's levels are settled.", "At a charge of −2, its 4 nearest S (at first 2.23 Å away) move about 0.1 Å outwards. At a charge of −1, with one unpaired electron and 50% of the atoms' spin on two S and one Cu, its 4 nearest S (at first 2.23 Å away) move about 0.1 Å outwards. At a charge of 0, its 4 nearest S (at first 2.23 Å away) move by up to 0.2 Å outwards and 0.2 Å inwards, and two S have formed a bond of 2.32 Å. At a charge of +2, its 4 nearest S (at first 2.23 Å away) move by up to 0.2 Å outwards and 0.2 Å inwards, and two S have formed a bond of 2.11 Å.", "At a charge of +2, HSE06 leaves a force of 1.1 eV/Å, net of any in the perfect cell, on an atom, so that state might gain up to some tenths of an eV by relaxing. At a charge of +2 a carrier has a wide orbital, which in so small a cell gains up to 0.07 eV too much by exchange with itself, so it may be bound that much less.", "At a charge of 0 or above, the vacancy's holes can bond the anions around it in many ways. So further starting structures brought those anions together, or moved one towards the empty site. The most promising new structures, if any, were also relaxed in r²SCAN, and count where it finds them clearly lower. A still lower one isn't ruled out. That near the valence-band top, and at so high a charge, (+2/0) may not lie in the gap at all, given the error of the correction for the cell's size."]}, "run_times": {"this_property": ["Our DFT code, r²SCAN single point (24 atoms, 24 k-points): 29 s on 4 vCPUs (AMD EPYC).", "Our DFT code, HSE06 single point with band energies (24 atoms, 54 k-points, bands at 5 k-points): 7.3 min on 32 vCPUs (AMD EPYC).", "Our DFT code, r²SCAN single point with band energies (24 atoms, 48 k-points, bands at 4 k-points): 46 s on 4 vCPUs (AMD EPYC).", "Our DFT code, r²SCAN DFPT permittivity and Born charges with their ground state (24 atoms, 30 k-points): 20 min on 16 vCPUs (AMD EPYC).", "Our DFT code, r²SCAN DFPT Γ-point phonons with their ground state (24 atoms, 30 k-points): 3.2 h on 16 vCPUs (AMD EPYC).", "pydefect, finite-size charge corrections, 26 runs: 2 to 4 s each on 4 vCPUs (AMD EPYC), summing to 66 s.", "Its runs, timed or not, include those on the perfect crystal, and the semilocal search for the defect's structures."]}}